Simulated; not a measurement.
{"formula": "Na4U3TiN8", "space_group": "C2", "property": "relaxed structure and formation energy", "method": {"name": "r²SCAN", "program": "dft", "known_error": "On compounds of Pa to Cm in our tests, with or without rVV10, it missed over 50 measured formation enthalpies by 0.07 to 0.08 eV per atom and 147 volumes by 2.2% on average. Its competing phases and elements may have used any of our builds. Put on one zero, their energies agreed within 0.13 meV per atom in nine of ten, but about one magnetic run in fifty ended in another state."}, "notes": ["A learned potential took the relaxation's first steps, and DFT finished it. No distortion of lower symmetry was looked for, except any that an order of spins or orbitals brings, so the crystal may be unstable against one.", "The values with spin–orbit coupling rest on a further run, with no atom moved and the spins started along c. All the others leave it out. With Pa to Cm we haven't tested the coupling's effect on the formation energy against measurement, and it can differ much between functionals and between programs.", "The hull is built from a list of measured and predicted phases of these elements, in the same method. Most of those were relaxed by a learned potential and then loosely by DFT, which in a few left the potential's cell as it was.", "In our tests the cohesive energies of 22 transition metals missed by 0.4 eV per atom on average, and a compound carries its elements' errors in proportion.", "In our tests the cohesive energies of Th to Cm missed by up to 1 eV per atom.", "A label such as Na1 counts that element's sites, in the structure's order.", "The formation energy is relative to bcc Na, α-U, ω-Ti (lower in r²SCAN than its usual form) and N₂ molecules.", "Our list of phases has no other structure of this formula, so none was compared.", "A partly filled 5f shell has several states in r²SCAN, and a calculation can end in one that is up to 0.1 eV per atom above the lowest, with another gap and another ranking of the magnetic orders. An order of the 5f electrons can distort a crystal far more here than it really does: in our tests it strained a cubic one by 3.5%. In our tests against measurement, r²SCAN bound U₂N₃ too strongly, by 0.12 to 0.15 eV per atom, though it had UN's formation energy right.", "The moments on uranium are the spins alone, without the orbital moment, which opposes the spin and is usually as large or larger. The real moments on uranium, and their order, may be quite different, or they may vanish.", "Uranium has no stable isotope, so this crystal is radioactive.", "Whether the band gap is direct is left open, since the calculated cell, of 32 atoms, is nearly 8 copies of a smaller one, whose bands it folds together. r²SCAN puts the filled 5f levels of uranium too high and the empty ones too low, so the real gap may be much wider than r²SCAN's.", "Its two gaps alone don't show whether spin–orbit coupling has inverted the bands.", "With spin–orbit coupling a gap in r²SCAN is usually too narrow, unless the bands are inverted, so it needn't be nearer the real one than the gap without.", "r²SCAN can choose the wrong magnetic order, or give one to a crystal that really has none."], "caution": "Some of these results are doubtful; see the notes after them.", "values": {"formation_energy_eV_per_atom": -1.212, "energy_above_hull_meV_per_atom": 32, "cohesive_energy_eV_per_atom": 5.19, "band_gap_eV": 0.53, "density_g_per_cm3": 7.14, "volume_Å3_per_atom": 14.04, "magnetic_order": "antiferromagnetic", "kind_of_order_is_decided_in_this_method": false, "net_moment_μB_per_formula_unit": 0.0, "formation_energy_with_spin_orbit_eV_per_atom": -1.249, "band_gap_with_spin_orbit_eV": 0.34, "dimensions_of_bonding": 3, "is_polar": true, "nearest_neighbours_Å": {"Ti–N": 2.03, "U–N": 2.16, "Na–N": 2.58}, "neighbours": {"Na1 and Na2": "6 N at 2.58 to 2.71 Å [NaN₆ octahedron, angles 79 to 102°]", "Na3": "6 N at 2.59 to 2.65 Å [NaN₆ octahedron, angles 76 to 103°]", "U1": "6 N (2 at 2.16, 2 at 2.20 and 2 at 2.24 Å), 2 Ti at 3.28 and 3.52 Å, 4 U (2 at 3.38 and 2 at 3.42 Å) and 6 Na (2 at 3.40, 2 at 3.43 and 2 at 3.45 Å) [UN₆ octahedron, angles 75 to 100°]", "U2": "6 N at 2.21 to 2.30 Å, 2 Ti at 3.34 and 3.46 Å, 4 U (1 at 3.38, 2 at 3.40 and 1 at 3.42 Å) and 6 Na at 3.39 to 3.45 Å [UN₆ octahedron, angles 76 to 103°]", "Ti": "6 N (2 at 2.03, 2 at 2.15 and 2 at 2.41 Å), 6 U at 3.28 to 3.52 Å and 6 Na (2 at 3.38, 2 at 3.43 and 2 at 3.47 Å) [TiN₆ octahedron, uneven bonds, angles 74 to 102°]", "N1 and N3": "1 Ti at 2.03 to 2.15 Å, 2 U at 2.23 to 2.30 Å and 3 Na at 2.62 to 2.71 Å", "N2": "2 U at 2.16 and 2.21 Å, 1 Ti at 2.41 Å and 3 Na (1 at 2.58, 1 at 2.59 and 1 at 2.66 Å)", "N4": "3 U (1 at 2.20, 1 at 2.25 and 1 at 2.26 Å) and 3 Na (1 at 2.60, 1 at 2.61 and 1 at 2.65 Å)"}, "shortest_distances_of_other_pairs_Å": {"Na–Na": 3.36}, "lowest_mixture_of_other_formulas": [{"formula": "NaUN2", "space_group": "R-3m", "share_of_atoms": 0.75, "formation_energy_eV_per_atom": -1.274, "structure_is_from": "Alexandria"}, {"formula": "NaTi2N3", "space_group": "P-3m1", "share_of_atoms": 0.188, "formation_energy_eV_per_atom": -1.5, "structure_is_from": "our own calculations"}, {"formula": "NaN2", "space_group": "P4/mmm", "share_of_atoms": 0.047, "formation_energy_eV_per_atom": -0.142, "structure_is_from": "OQMD"}, {"formula": "Na", "share_of_atoms": 0.016}], "energy_above_that_mixture_meV_per_atom": 32}, "structure": {"cell": {"a": 11.772, "b": 6.797, "c": 6.86, "beta": 125.05}, "sites": [["Na", "2a", 0, 0, 0], ["Na", "2a", 0, 0.498, 0], ["Na", "4c", 0.247, 0.2543, 0.9964], ["U", "2b", 0, 0.0052, 0.5], ["U", "4c", 0.2481, 0.2522, 0.4969], ["Ti", "2b", 0, 0.5231, 0.5], ["N", "4c", 0.0159, 0.7439, 0.318], ["N", "4c", 0.0203, 0.24, 0.3097], ["N", "4c", 0.2211, 0.5034, 0.6805], ["N", "4c", 0.2266, 0.0044, 0.6907]], "relaxed_in": "r²SCAN", "before_relaxation": {"source": "a calculated one from the Alexandria database", "space_group": "R-3m", "cell": {"a": 6.794, "c": 17.015}, "sites": [["Na", "3a", 0, 0, 0], ["Na", "9e", 0.5, 0, 0], ["U", "9d", 0.5, 0, 0.5], ["Ti", "3b", 0, 0, 0.5], ["N", "6c", 0, 0, 0.2298], ["N", "18h", 0.1652, 0.8348, 0.5607]]}}, "notes_on_the_results": {"notes": ["As its structure relaxed, its spins took another pattern, or gathered on other atoms, than in any order that was first compared. In most such crystals with a gap, another of our runs found a state with parallel spins that lay nearly as low, or lower. So its lead over parallel spins may not measure their coupling, and the kind of order isn't decided.", "The crystal's relaxation began in space group R-3m with 16 atoms in the primitive cell, and didn't keep that symmetry.", "Through its 6 N, Na1 shares edges with 6 Na and 6 U, and corners with 6 Ti. Through their 6 N, Na2 and Na3 each share edges with 6 Na, 4 U and 2 Ti, and corners with 6 U. Through its 6 N, each U shares edges with 6 Na, 4 U and 2 Ti, and corners with 6 Na. Through its 6 N, Ti shares edges with 6 Na and 6 U, and corners with 6 Na.", "Against the structure on which the magnetic orders were first compared, the lowest one's relaxation shifts atoms by up to 0.15 Å."]}, "run_times": {"relaxation_and_ground_state": ["The learned potential PET-OMat, first guess at the structure, which DFT may not use (16 atoms): 15 s on 4 vCPUs (AMD EPYC).", "r²SCAN single point, 2 runs (16 atoms): 15 s (6×6×6 k-mesh, light settings) and 30 s (50 k-points, spin-polarised) on 4 vCPUs (Intel Xeon).", "r²SCAN single point, 9 runs (spin-polarised): from 11 s to 1.9 min (both of those: 32 atoms, 108 k-points, light settings) on 16 vCPUs, summing to 8.0 min.", "r²SCAN relaxation, 8 runs (spin-polarised): from 2.3 min (32 atoms, 36 k-points, 2 steps) to 20 min (32 atoms, 512 k-points, 2 steps) on 16 vCPUs, summing to 63 min.", "r²SCAN relaxation, unconverged, 2 runs (32 atoms, spin-polarised, 30 steps): 24 min (48 k-points) and 49 min (64 k-points) on 16 vCPUs (Intel Xeon).", "r²SCAN single point with band energies, 3 runs (32 atoms, spin-polarised): from 57 s (30 k-points, bands at 11 k-points) to 6.0 min (512 k-points, bands at 79 k-points) on 16 vCPUs (Intel Xeon), summing to 12 min.", "r²SCAN+SOC single point with band energies, 2 runs (32 atoms, 30 k-points): 47 s (with a search for the band edges over many further k-points) and 64 s (bands at 11 k-points) on 16 vCPUs.", "Together these used 42 vCPU-hours."]}}